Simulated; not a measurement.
{"material": "amorphous Si₇₅B₁₃Al₁₂ oxynitride with 16% N", "family": "silicate glasses and oxynitrides", "design": {"base": "Si", "second": "Al", "second_percent": 12, "third": "B", "third_percent": 13, "fourth": null, "fourth_percent": 0, "nitrogen": 16}, "nominal_atomic_percent": {"Al": 4.39, "B": 4.75, "N": 10.15, "O": 53.3, "Si": 27.41}, "method": "One cell of this glass, which learned potentials quenched from the melt and DFT then relaxed. One cell's values scatter about the glass's. Springs kept the hot anions from pairing. So fast a quench leaves more disorder than a real glass has, and the composition may really crystallise or unmix. VASP then calculated the cells in r²SCAN+rVV10 at one k-point, without spin. A cell counts as relaxed if no force is over 0.15 eV/Å. A learned potential proposes how the ions follow a strain or a field, and directions in which it slides are pinned. That can leave one cell's modulus a fifth too high. The moduli are Voigt's averages, an upper bound. Neighbours are counted within 1.32 times the cation's usual distance to its three nearest anions, and their means are over the cations. The mean bond length averages each kind of bond's median. The formation energy is from the elements' crystals and molecules, whose runs had their own cutoff and k-meshes, with no correction. The electrons' responses are plain r²SCAN's. The spectrum is of independent electrons on a finer mesh, with the empty bands raised by HSE06's shift. Tauc's line is fitted where α is 30,000 to 200,000 per cm, and no gap is given where it ends well below the cells' lowest transitions. The index is at 633 nm, from ε∞ in a finite field, with that spectrum's dispersion.", "check_against_measurements": {"summary": "Against measurements on dense films and bulk glasses of oxides and oxynitrides, this method's mean error, and its root-mean-square error in a change, were: density 1% low and 5% (45 cases); Young's modulus 18% low and 21% (29 cases); index 1% high and 3% (34 cases); dielectric constant κ 3% low and 37% (76 cases); Tauc gap 13% low and 23% (31 cases, and 1 with no value). Over amorphous materials of all sorts, they were 1% high and 2% for 50 bond lengths, and 1% high and 13% for 53 coordination numbers. No formation energy or thermal conductivity was compared.", "properties": {"density": {"bar": "met", "least_change_taken_as_resolved": "12%"}, "Young's modulus": {"bar": "missed, with an error in a change of 21% (23% among films), against a bar of 11% and 64% for predicting no change", "least_change_taken_as_resolved": "26%"}, "refractive index": {"bar": "missed, with an error in a change of 4.1% among films, against a bar of 3.5% and 19% for predicting no change", "least_change_taken_as_resolved": "7%"}, "dielectric constant κ": {"bar": "missed, with an error in a change of 37% (45% among films), against a bar of 15% and 90% for predicting no change", "least_change_taken_as_resolved": "57%"}, "Tauc gap": {"bar": "missed, with an error in a change of 23%, against a bar of 9% and 39% for predicting no change", "least_change_taken_as_resolved": "26%"}, "mean bond length": {"bar": "missed, with an error in a change of 2.7% among films, against a bar of 2% and 22% for predicting no change", "least_change_taken_as_resolved": "4%"}, "mean coordination number": {"bar": "missed, with an error in a change of 13% (15% among films), against a bar of 10% and 69% for predicting no change", "least_change_taken_as_resolved": "17%"}}}, "caution": "Some of these results are doubtful; see the notes after them.", "atoms_in_the_cell": {"Al": 5, "B": 5, "N": 10, "O": 54, "Si": 27}, "density_g_per_cm3": 2.354, "youngs_modulus_gpa": 85.809, "mean_coordination": 3.865, "mean_bond_length_angstrom": 1.64, "formation_energy_ev_per_atom": -2.562, "bulk_modulus_gpa": 54.007, "shear_modulus_gpa": 34.735, "failures": [], "structure_from_the_learned_potential": {"cubic_cell_side_angstrom": 11.134, "positions_angstrom": {"Al": [[0.349, 7.07, 6.05], [2.965, 0.388, 3.304], [3.594, 0.909, 7.85], [1.055, 9.72, 7.666], [0.968, 0.391, 0.786]], "B": [[6.746, 5.309, 10.183], [7.837, 10.331, 10.171], [9.554, 9.86, 4.516], [0.055, 11.04, 2.763], [10.661, 4.889, 1.747]], "N": [[1.433, 8.545, 6.291], [4.068, 1.841, 3.891], [5.788, 10.801, 4.541], [8.067, 4.536, 4.788], [10.482, 10.854, 1.492], [6.528, 2.828, 2.692], [10.74, 10.628, 4.133], [5.991, 2.013, 0.209], [1.357, 0.535, 2.545], [0.328, 6.347, 7.823]], "O": [[7.031, 4.375, 9.227], [8.867, 0.069, 10.395], [6.573, 10.813, 10.027], [1.607, 3.405, 10.599], [1.114, 1.63, 5.22], [9.907, 2.787, 5.527], [10.366, 3.99, 0.763], [8.044, 9.01, 10.086], [0.161, 8.909, 8.87], [4.185, 9.177, 6.239], [4.779, 0.578, 6.512], [6.718, 9.889, 7.006], [6.646, 0.102, 2.019], [6.436, 2.325, 5.219], [9.853, 4.998, 2.828], [1.438, 6.481, 4.619], [8.169, 7.862, 7.732], [9.206, 9.584, 5.858], [6.113, 4.89, 0.202], [2.858, 5.605, 0.036], [8.549, 1.735, 1.27], [3.2, 8.247, 4.089], [10.02, 6.585, 5.068], [9.639, 6.965, 9.7], [3.753, 8.95, 10.096], [6.263, 8.77, 2.828], [0.284, 11.005, 6.817], [8.746, 9.336, 3.542], [7.084, 6.605, 9.976], [10.866, 1.674, 10.976], [4.19, 3.563, 1.618], [4.19, 3.521, 10.203], [7.724, 3.061, 7.128], [2.342, 10.621, 4.905], [0.661, 5.634, 1.638], [4.119, 10.485, 2.483], [5.182, 4.097, 7.384], [2.059, 11.065, 10.744], [3.108, 5.501, 3.357], [0.67, 3.735, 6.977], [4.245, 0.562, 9.519], [7.134, 8.097, 5.252], [2.207, 7.51, 1.827], [2.824, 4.826, 8.569], [6.073, 1.943, 8.635], [1.04, 3.953, 4.41], [3.116, 2.474, 7.445], [3.082, 4.737, 5.963], [9.46, 4.855, 7.127], [0.887, 7.088, 10.551], [10.61, 3.968, 9.294], [8.06, 6.788, 3.215], [2.548, 10.632, 8.23], [5.288, 4.33, 4.095]], "Si": [[2.755, 9.045, 5.44], [3.146, 10.323, 9.848], [8.775, 3.784, 6.163], [1.655, 6.488, 0.666], [5.434, 10.17, 6.075], [5.261, 1.253, 4.964], [5.779, 1.062, 9.951], [0.379, 2.993, 5.563], [7.54, 8.241, 3.67], [3.546, 4.014, 7.346], [6.769, 3.616, 4.212], [0.018, 7.351, 9.198], [5.205, 3.536, 0.328], [5.65, 10.284, 2.888], [4.802, 3.148, 3.042], [6.478, 3.403, 8.078], [11.13, 3.294, 10.659], [2.5, 7.031, 3.332], [10.884, 4.756, 7.885], [0.722, 0.066, 5.311], [6.969, 1.633, 1.588], [9.075, 5.788, 4.015], [7.883, 8.84, 6.491], [2.23, 4.994, 4.643], [8.205, 7.597, 9.354], [9.581, 0.724, 0.548], [2.823, 4.379, 10.126]]}}, "structure_relaxed_by_dft": {"cubic_cell_side_angstrom": 11.123, "positions_angstrom": {"Al": [[0.34, 7.082, 6.036], [2.971, 0.4, 3.305], [3.586, 0.909, 7.851], [1.046, 9.723, 7.662], [0.966, 0.404, 0.791]], "B": [[6.733, 5.301, 10.195], [7.845, 10.316, 10.148], [9.556, 9.836, 4.515], [0.058, 11.025, 2.762], [10.656, 4.887, 1.748]], "N": [[1.419, 8.56, 6.272], [4.049, 1.854, 3.916], [5.776, 10.799, 4.544], [8.058, 4.542, 4.787], [10.469, 10.849, 1.493], [6.517, 2.835, 2.682], [10.737, 10.61, 4.139], [5.971, 1.997, 0.221], [1.362, 0.523, 2.547], [0.334, 6.348, 7.804]], "O": [[7.007, 4.365, 9.234], [8.875, 0.068, 10.371], [6.577, 10.799, 10.024], [1.605, 3.42, 10.587], [1.12, 1.63, 5.204], [9.89, 2.78, 5.509], [10.354, 4.003, 0.748], [8.058, 8.999, 10.051], [0.155, 8.903, 8.862], [4.193, 9.164, 6.245], [4.775, 0.578, 6.523], [6.727, 9.878, 7.0], [6.67, 0.102, 2.028], [6.439, 2.319, 5.212], [9.856, 4.982, 2.834], [1.438, 6.49, 4.61], [8.154, 7.822, 7.719], [9.214, 9.545, 5.86], [6.106, 4.876, 0.23], [2.876, 5.607, 0.051], [8.545, 1.748, 1.248], [3.215, 8.248, 4.091], [10.012, 6.586, 5.059], [9.633, 6.94, 9.686], [3.683, 8.904, 10.086], [6.252, 8.761, 2.82], [0.284, 11.02, 6.825], [8.738, 9.324, 3.541], [7.077, 6.596, 9.986], [10.86, 1.679, 10.968], [4.162, 3.535, 1.622], [4.187, 3.515, 10.194], [7.715, 3.056, 7.128], [2.358, 10.621, 4.909], [0.673, 5.625, 1.639], [4.127, 10.504, 2.469], [5.174, 4.082, 7.37], [2.043, 11.07, 10.725], [3.112, 5.505, 3.349], [0.667, 3.737, 6.954], [4.242, 0.533, 9.513], [7.124, 8.084, 5.239], [2.196, 7.52, 1.831], [2.82, 4.834, 8.56], [6.059, 1.931, 8.634], [1.034, 3.952, 4.386], [3.101, 2.472, 7.447], [3.07, 4.728, 5.951], [9.447, 4.855, 7.112], [0.881, 7.058, 10.537], [10.596, 3.962, 9.27], [8.055, 6.776, 3.195], [2.541, 10.622, 8.218], [5.283, 4.336, 4.092]], "Si": [[2.762, 9.043, 5.443], [3.123, 10.3, 9.835], [8.76, 3.778, 6.156], [1.662, 6.488, 0.668], [5.438, 10.161, 6.078], [5.248, 1.26, 4.975], [5.766, 1.049, 9.951], [0.375, 2.99, 5.542], [7.531, 8.227, 3.653], [3.537, 4.013, 7.337], [6.767, 3.618, 4.203], [0.02, 7.34, 9.182], [5.192, 3.525, 0.341], [5.655, 10.281, 2.888], [4.786, 3.146, 3.049], [6.468, 3.395, 8.078], [11.117, 3.298, 10.639], [2.51, 7.037, 3.331], [10.873, 4.761, 7.865], [0.731, 0.065, 5.314], [6.969, 1.635, 1.589], [9.068, 5.781, 4.008], [7.88, 8.813, 6.486], [2.22, 4.996, 4.631], [8.198, 7.571, 9.343], [9.572, 0.725, 0.541], [2.829, 4.388, 10.118]]}}, "notes_on_the_results": {"known_limit": "Over the 6 cells of amorphous Si₇₅B₁₃Al₁₂ oxynitride with 16% N, 2 of the 28 B atoms have only two neighbours. The learned potential's fast quench often leaves such atoms, so boron's coordination here, and the properties that depend on it, needn't be a real glass's."}, "run_times": ["melt and quench on the learned potential PET-MAD-S 1.6 (with VASP's single points, to correct its pressure), 6 runs (99 to 101 atoms): 3,178 to 6,592 s each on 4 vCPUs (AMD EPYC, Intel Xeon).", "r²SCAN+rVV10 relaxation in VASP, 6 runs (99 to 101 atoms): 272 to 423 s each on 16 vCPUs (AMD EPYC, Intel Xeon).", "r²SCAN response to a field in VASP, 4 runs (99 to 101 atoms): 1,083 to 1,813 s each on 16 vCPUs (AMD EPYC).", "r²SCAN response to a field in VASP (again, by damped steps, as the Born charges had missed their sum rule), 3 runs (99 to 101 atoms): 1,063 to 1,658 s each on 16 vCPUs (AMD EPYC, Intel Xeon).", "r²SCAN+rVV10 force constants in VASP, 4 runs (99 to 101 atoms): 522 to 909 s each on 16 vCPUs (AMD EPYC, Intel Xeon).", "r²SCAN+rVV10 elastic constants in VASP, 6 runs (99 to 101 atoms): 687 to 1,171 s each on 16 vCPUs (AMD EPYC, Intel Xeon).", "HSE06 levels in VASP, 4 runs (99 to 101 atoms): 132 to 176 s each on 16 vCPUs (AMD EPYC, Intel Xeon).", "r²SCAN optical spectrum in VASP, 4 runs (99 to 101 atoms): 367 to 577 s each on 16 vCPUs (AMD EPYC, Intel Xeon)."]}